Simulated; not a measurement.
{"formula": "Hf2Co6B", "space_group": "Fm-3m", "property": "magnetic ground state among collinear orders", "method": {"name": "r²SCAN", "program": "dft", "known_error": "On metals of V to Ni other than oxides and halides in our tests, it told rightly whether a magnet has a net moment or is an antiferromagnet in 82 of 96, made strong magnets' net moments 14% too large on average, and gave moments to 13 of 22 that have no magnetic order. Its competing phases and elements may have used any of our builds. Put on one zero, their energies agreed within 0.13 meV per atom in nine of ten, but about one magnetic run in fifty ended in another state."}, "notes": ["The moments are spins alone, and a site's is that within a sphere whose radius is about 0.4 of its atom's shortest bond.", "The values with spin–orbit coupling rest on a further run, with no atom moved and the spins started along c. All the others leave it out.", "Moments that are too large can reverse the polarisation's sign, as they do in iron.", "r²SCAN puts the magnetic metals Cr, Fe and Co too low in energy beside many of their compounds, so one that has been made can seem unstable, most of all where that element is among its competing phases.", "In our tests r²SCAN made most magnetic metals' net moments too large, a few by over half. A weak moment can be several times too large, and even a large one may not be real."], "caution": "Some of these results are doubtful; see the notes after them.", "structure": {"cell": {"a": 7.485}, "sites": [["Hf", "8c", 0.25, 0.25, 0.25], ["Co", "24e", 0.2604, 0, 0], ["B", "4a", 0, 0, 0]], "relaxed_in": "r²SCAN", "starting_structure": "a calculated one, made by putting other elements into a structure from the Materials Project or the Crystallography Open Database and relaxing it with the learned potential PET-OMat"}, "values": {"magnetic_order": "ferromagnetic", "kind_of_order_is_decided_in_this_method": true, "net_moment_μB_per_formula_unit": 2.89, "magnetisation_T": 0.32, "site_moments_μB": {"Hf": -0.19, "Co": 0.7, "B": -0.06}, "spin_polarisation_at_fermi_level_percent": -88, "with_spin_orbit": {"sizes_of_spin_moments_μB": {"Hf": 0.19, "Co": 0.7}, "net_spin_moment_μB_per_formula_unit": 2.93}, "without_it_on_the_same_k_points": {"sizes_of_spin_moments_μB": {"Hf": 0.19, "Co": 0.7}, "net_spin_moment_μB_per_formula_unit": 2.91}, "list_of_orders": [{"order": "parallel spins", "energy_meV_per_magnetic_atom": 0}, {"order": "spins opposed in none of the Co–Co pairs at 2.54 Å, half at 2.76 Å and none at 3.59 Å", "energy_meV_per_magnetic_atom": 22}, {"order": "spins opposed in none of the Co–Co pairs at 2.54 Å, 2/3 at 2.76 Å and none at 3.59 Å", "energy_meV_per_magnetic_atom": 41}, {"order": "spins opposed in half of the Co–Co pairs at 2.54 Å, none at 2.76 Å and all at 3.59 Å", "energy_meV_per_magnetic_atom": 46}]}, "ground_state": {"method": "r²SCAN", "program": "dft", "energy_above_hull_meV_per_atom": 54}, "notes_on_the_results": {"notes": ["By their coarse meshes of k-points, the list's energies can be several meV off.", "The polarisation is averaged over about 0.1 eV, and is negative since it favours the minority spin.", "Learned potentials relaxed some other structures of this formula and put them higher, and DFT didn't calculate them, so one may still be lower.", "This is the lowest state found from 11 collinear starts. The list's distances and energies, per Co, are from rougher runs with fewer k-points, on the structure relaxed from parallel spins. With the two compared states relaxed and with the full k-points, the best other state of short period (spins opposed in all of the pairs at 3.59 Å) lies 53 meV per Co higher. An order that turns over less often, as with two layers up and two down, or unevenly, as with one spin in four, lies closer to parallel spins, at +20 meV per Co with the full k-points, but isn't counted as the best other state. At least one more order whose period is longer than the shortest in its direction lies closer too, and isn't counted either. The list leaves out further states, from +54 up."]}}